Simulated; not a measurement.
{"formula": "Ca3Ag3SiP2", "space_group": "P-62m", "property": "optical response and colour of a metal", "method": {"name": "r²SCAN", "program": "dft", "known_error": "In our tests on 21 metals, its reflectance near 633 nm missed the measured one by 4 percentage points in the median, but by 19 to 28 in copper, TiN and AuAl₂, and in an earlier test by 38 in VN."}, "notes": ["The spectrum is that of independent particles, without local fields or spin–orbit coupling. The free electrons' damping isn't calculated, but taken as 0.1 eV. The transitions between bands are smeared by 0.1 eV, and their lifetimes, which would smooth peaks and dips, are left out.", "A reflectance is a flat surface's at normal incidence, and the colour is that of its mirror reflection in daylight. They and ε are means over polarisations. The film is free-standing and has that mean ε, and the sunlight is AM1.5G. The sphere is far smaller than the wavelength, and a value for a range is a mean over photon energy.", "r²SCAN puts the filled d bands of Ag too high, so any transitions from them begin too low, in a true metal by some tenths of an eV.", "The lowest plasmon is taken as the first energy at which ε₁ rises through zero with an ε₂ under 2, or under 5 if that zero is sharp. The strongest peak of energy loss can lie far higher."], "structure": {"cell": {"a": 7.112, "c": 4.112}, "sites": [["Ca", "3f", 0.4259, 0, 0], ["Ag", "3g", 0.7569, 0, 0.5], ["Si", "1a", 0, 0, 0], ["P", "2d", "1/3", "2/3", 0.5]], "relaxed_in": "r²SCAN", "starting_structure": "a calculated one, made by putting other elements into a structure from the Materials Project or the Crystallography Open Database and relaxing it with the learned potential PET-OMat"}, "values": {"unscreened_plasma_energy_of_free_electrons_eV": 2.82, "least_unscreened_plasma_energy_over_polarisations_eV": 2.12, "polarisation_of_plasmon_and_onset": "along c", "lowest_plasmon_eV": 1.35, "interband_onset_eV": null, "width_of_clear_window_above_plasmon_eV": 0.0, "reflectance_percent": {"450 nm": 48, "550 nm": 41, "633 nm": 34, "650 nm": 32}, "permittivity_at_633_nm": {"ε1": 15, "ε2": 3.4}, "interband_ε2": {"0.5 eV": 11, "0.75 eV": 12, "1 eV": 9.2, "1.25 eV": 1.4, "1.5 eV": 2.5, "2 eV": 4.1, "3 eV": 18, "5 eV": 6.0}, "colour_CIELAB": {"L*": 70, "a*": -2, "b*": -8, "C*": 8}, "sunlight_absorbed_by_an_opaque_piece_percent": 61, "daylight_through_a_10_nm_film_percent": 34, "width_of_hyperbolic_range_eV": 0.06, "absorption_of_a_small_sphere_in_water_um2_per_um3": {"400 to 700 nm": 7.5, "700 to 1350 nm": 8.2}, "mean_interband_ε2_from_800_to_2500_nm": 7.1}, "ground_state": {"method": "r²SCAN", "program": "dft", "energy_above_hull_meV_per_atom": 22, "magnetic_order": "none"}, "notes_on_the_results": {"notes": ["The free electrons' plasma energy is 2.82 eV (2.1 across c and 3.9 along c). The plasmon is given for light polarised along c, where the crystal conducts best. With the transitions between bands, the lowest plasmon lies at 1.35 eV, where that polarisation's ε₁ rises through zero and ε₂, with the free electrons' part, is 2.4. With such a loss a zero counts only if its width is under a fifth of its energy, and this one's width is 0.24 eV, which depends on the assumed damping. By axis, the lowest plasmons are: none under 8 eV (a zero at 0.42 eV is too damped) across c and 1.35 eV along c.", "Up to 8 eV, the mean ε₂ of the transitions between bands has a local peak of 19 at 2.8 eV. For light polarised along c, the ε₂ of the transitions between bands is already over 1 at 0.3 eV, the lowest energy that is looked at, so no onset is given. It is over 1 at the plasmon, so no clear window, in which it would stay under 1, opens there.", "At 633 nm, by axis, ε is 18 + 4.3i across c and 9.1 + 1.5i along c. Depending on the polarisation, it reflects 39% across c and 26% along c, a contrast of 13 points.", "Between 0.5 and 5 eV, a small sphere of it in water absorbs with its most prominent peak at 1.11 eV, where its cross-section for each volume is 17 μm² per μm³ and ε is −6.2 + 3.6i for the polarisation that absorbs most. By 5 eV that cross-section has risen further, to 83. The sphere's plasmon needs ε₁ near −3.5 and a small ε₂.", "From 1.16 eV to 1.22 eV the crystal is hyperbolic: ε₁ is negative for one polarisation and positive for another, and in both larger in size than ε₂. The loss matters least at 1.17 eV, where ε is 3.3 + 2.1i across c and −4.4 + 3.1i along c. Its lower end is set by the positive ε₁, and just beyond it ε is 2.4 + 2.6i across c. Its upper end is set by the negative ε₁, and just beyond it ε is −2.7 + 2.7i along c."]}, "run_times": {"this_property": ["r²SCAN single point with independent-particle optics (9 atoms, 396 k-points, 68 empty bands, k·p interpolation between the k-points): 34 min on 4 vCPUs (AMD EPYC)."]}}